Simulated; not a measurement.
{"material": "amorphous Al₀.₇B₀.₃O₁.₅ on 4H-SiC", "family": "amorphous insulators on GaN and silicon carbide", "design": {"channel": "4H-SiC", "host": "Al", "guest": "B", "share": 0.3, "nitrogen": 0}, "what": "one periodic stack of amorphous Al₀.₇B₀.₃O₁.₅ and 4H-SiC(0001), with two interfaces", "formula": "Al32B14C120H24O81Si120", "method": "Quenched from the melt with the learned potential PET-MAD, and partly relaxed in r²SCAN with the channel's inner planes held. The barriers use this stack's line-up, HSE06 edges for the channel, and dielectric-dependent PBE0 edges for the vibrating glass. The channel is two mirrored halves, whose backs are capped with hydrogen and face each other across a gap.", "check_against_measurements": {"summary": "Barriers for holes were compared with 18 photoemission values from three groups, mostly of simple oxides on GaN. A change of insulator within one group's values was 0.63 eV off, against 1.03 eV for predicting no change, but among the metal oxides alone it was hardly better than predicting no change. Barriers for electrons failed the same check (1.6 eV off, no better than no change), and oxynitrides, the interface's own dipole and the other properties are unchecked.", "properties": {"barrier for holes": {"bar": "missed, with an error in a change of 0.63 eV, where 0.5 was allowed and predicting no change gives 1.03", "least_change_taken_as_resolved": "0.65 eV"}}, "failed": {"barrier for electrons": "an error in a change of 1.63 eV, against a bar of 0.50 and 1.60 for predicting no change"}}, "known_limit": "Against 12 measured cases on GaN and SiC, ten of this method's conduction edges were within about 0.8 eV, as often high as low. MgO's was about 3 eV too low, and that of an oxide of Al and Ti 1.5 eV too high. So a change in the barrier for electrons between insulators was no better than predicting none.", "caveats": ["By our own rule, a cell is partly crystallised if its cations' strongest Bragg peak is over half a perfect crystal's. Glassy ones have 0.15 to 0.4 of it, and some lie between.", "The hybrid's gaps of these glasses can miss those of real films by about 2 eV either way. Silica's is 9.9 eV against a measured 8.9 (Afanas'ev and Stesmans, 2000), and MgO's barriers on GaN are 2.3 eV for holes and 0.1 for electrons, against a measured 1.2 and 2.8 (Supardan and colleagues, 2019)."], "against_photoemission": "This very pair wasn't compared. In the check's Al₂O₃ on 4H-SiC, the insulator's conduction edge over the channel's valence edge is 0.82 eV below one group's measured value, and the barrier for holes is 0.71 eV above one group's measured value. This design may miss by another amount.", "quench_ps": 14.1, "partly_crystallised": false, "strongest_bragg_peak_of_the_cations": 0.161, "barriers_ev": {"electrons": 2.506, "holes": 2.518}, "r2scan_gap_at_one_k_point_ev": 1.217, "largest_force_left_ev_angstrom": 0.034, "structure_from_learned_potential": {"lattice_angstrom": [[9.228, 5.328, 0.0], [-9.228, 5.328, 0.0], [0.0, 0.0, 46.785]], "sites_fractional": [["Si", 0.0005, 0.4989, 0.5853], ["Si", 0.1645, 0.8289, 0.5777], ["Si", 0.0044, 0.004, 0.5872], ["Si", 0.1672, 0.3357, 0.5848], ["Si", 0.3392, 0.6707, 0.5868], ["Si", 0.3328, 0.1582, 0.586], ["Si", 0.4964, 0.4935, 0.5842], ["Si", 0.6687, 0.8348, 0.5861], ["Si", 0.5014, 0.9977, 0.5838], ["Si", 0.6611, 0.3339, 0.5856], ["Si", 0.8317, 0.6625, 0.5891], ["Si", 0.8366, 0.1747, 0.588], ["C", 0.1693, 0.6653, 0.5721], ["C", 0.3332, 0.9962, 0.5712], ["C", 0.1712, 0.1676, 0.5731], ["C", 0.334, 0.5026, 0.5724], ["C", 0.5022, 0.834, 0.5713], ["C", 0.4944, 0.3257, 0.571], ["C", 0.6675, 0.665, 0.5733], ["C", 0.8372, 0.0043, 0.574], ["C", 0.6663, 0.1678, 0.5732], ["C", 0.832, 0.4992, 0.573], ["C", 0.9978, 0.8318, 0.5734], ["C", 0.0008, 0.3336, 0.5714], ["Si", 0.1673, 0.6658, 0.5311], ["Si", 0.3339, 0.0002, 0.5306], ["Si", 0.1678, 0.1674, 0.5322], ["Si", 0.3336, 0.5009, 0.532], ["Si", 0.5007, 0.8332, 0.5316], ["Si", 0.4985, 0.3316, 0.5314], ["Si", 0.6671, 0.6663, 0.5326], ["Si", 0.8342, 0.0016, 0.5329], ["Si", 0.6675, 0.1672, 0.5323], ["Si", 0.8323, 0.4996, 0.5325], ["Si", 0.9981, 0.8326, 0.5317], ["Si", 0.9993, 0.3326, 0.5318], ["C", 0.1667, 0.5, 0.5186], ["C", 0.3333, 0.8333, 0.5186], ["C", 0.1667, 1.0, 0.5186], ["C", 0.3333, 0.3333, 0.5186], ["C", 0.5, 0.6667, 0.5186], ["C", 0.5, 0.1667, 0.5186], ["C", 0.6667, 0.5, 0.5186], ["C", 0.8333, 0.8333, 0.5186], ["C", 0.6667, 1.0, 0.5186], ["C", 0.8333, 0.3333, 0.5186], ["C", 0.0, 0.6667, 0.5186], ["C", 0.0, 0.1667, 0.5186], ["Si", 0.1667, 0.5, 0.4781], ["Si", 0.3333, 0.8333, 0.4781], ["Si", 0.1667, 1.0, 0.4781], ["Si", 0.3333, 0.3333, 0.4781], ["Si", 0.5, 0.6667, 0.4781], ["Si", 0.5, 0.1667, 0.4781], ["Si", 0.6667, 0.5, 0.4781], ["Si", 0.8333, 0.8333, 0.4781], ["Si", 0.6667, 1.0, 0.4781], ["Si", 0.8333, 0.3333, 0.4781], ["Si", 0.0, 0.6667, 0.4781], ["Si", 0.0, 0.1667, 0.4781], ["C", 0.1667, 0.6667, 0.4646], ["C", 0.3333, 0.0, 0.4646], ["C", 0.1667, 0.1667, 0.4646], ["C", 0.3333, 0.5, 0.4646], ["C", 0.5, 0.8333, 0.4646], ["C", 0.5, 0.3333, 0.4646], ["C", 0.6667, 0.6667, 0.4646], ["C", 0.8333, 0.0, 0.4646], ["C", 0.6667, 0.1667, 0.4646], ["C", 0.8333, 0.5, 0.4646], ["C", 0.0, 0.8333, 0.4646], ["C", 0.0, 0.3333, 0.4646], ["Si", 0.1667, 0.6667, 0.4243], ["Si", 0.3333, 0.0, 0.4243], ["Si", 0.1667, 0.1667, 0.4243], ["Si", 0.3333, 0.5, 0.4243], ["Si", 0.5, 0.8333, 0.4243], ["Si", 0.5, 0.3333, 0.4243], ["Si", 0.6667, 0.6667, 0.4243], ["Si", 0.8333, 0.0, 0.4243], ["Si", 0.6667, 0.1667, 0.4243], ["Si", 0.8333, 0.5, 0.4243], ["Si", 0.0, 0.8333, 0.4243], ["Si", 0.0, 0.3333, 0.4243], ["C", 1.0, 0.5, 0.411], ["C", 0.1667, 0.8333, 0.411], ["C", 0.0, 0.0, 0.411], ["C", 0.1667, 0.3333, 0.411], ["C", 0.3333, 0.6667, 0.411], ["C", 0.3333, 0.1667, 0.411], ["C", 0.5, 0.5, 0.411], ["C", 0.6667, 0.8333, 0.411], ["C", 0.5, 1.0, 0.411], ["C", 0.6667, 0.3333, 0.411], ["C", 0.8333, 0.6667, 0.411], ["C", 0.8333, 0.1667, 0.411], ["Si", 1.0, 0.5, 0.3705], ["Si", 0.1667, 0.8333, 0.3705], ["Si", 0.0, 0.0, 0.3705], ["Si", 0.1667, 0.3333, 0.3705], ["Si", 0.3333, 0.6667, 0.3705], ["Si", 0.3333, 0.1667, 0.3705], ["Si", 0.5, 0.5, 0.3705], ["Si", 0.6667, 0.8333, 0.3705], ["Si", 0.5, 1.0, 0.3705], ["Si", 0.6667, 0.3333, 0.3705], ["Si", 0.8333, 0.6667, 0.3705], ["Si", 0.8333, 0.1667, 0.3705], ["C", 0.1667, 0.6667, 0.357], ["C", 0.3333, 0.0, 0.357], ["C", 0.1667, 0.1667, 0.357], ["C", 0.3333, 0.5, 0.357], ["C", 0.5, 0.8333, 0.357], ["C", 0.5, 0.3333, 0.357], ["C", 0.6667, 0.6667, 0.357], ["C", 0.8333, 0.0, 0.357], ["C", 0.6667, 0.1667, 0.357], ["C", 0.8333, 0.5, 0.357], ["C", 0.0, 0.8333, 0.357], ["C", 0.0, 0.3333, 0.357], ["H", 0.1667, 0.6667, 0.3341], ["H", 0.3333, 0.0, 0.3341], ["H", 0.1667, 0.1667, 0.3341], ["H", 0.3333, 0.5, 0.3341], ["H", 0.5, 0.8333, 0.3341], ["H", 0.5, 0.3333, 0.3341], ["H", 0.6667, 0.6667, 0.3341], ["H", 0.8333, 0.0, 0.3341], ["H", 0.6667, 0.1667, 0.3341], ["H", 0.8333, 0.5, 0.3341], ["H", 0.0, 0.8333, 0.3341], ["H", 0.0, 0.3333, 0.3341], ["Si", 0.9961, 0.5095, 0.9995], ["Si", 0.1668, 0.8395, 0.9997], ["Si", 0.0002, 0.0059, 0.0006], ["Si", 0.1702, 0.3414, 0.0009], ["Si", 0.3322, 0.6681, 0.0013], ["Si", 0.3311, 0.1686, 0.9998], ["Si", 0.4989, 0.5032, 0.9989], ["Si", 0.661, 0.8347, 0.9977], ["Si", 0.4972, 0.0007, 0.9995], ["Si", 0.6678, 0.3337, 0.9981], ["Si", 0.8325, 0.6681, 0.0011], ["Si", 0.8321, 0.1719, 0.9994], ["C", 0.1652, 0.671, 0.013], ["C", 0.3333, 0.0033, 0.0136], ["C", 0.1654, 0.1719, 0.014], ["C", 0.3337, 0.5029, 0.0143], ["C", 0.4987, 0.8355, 0.0139], ["C", 0.501, 0.3356, 0.0118], ["C", 0.6659, 0.6708, 0.0123], ["C", 0.8312, 0.0033, 0.0116], ["C", 0.6658, 0.1676, 0.0127], ["C", 0.8294, 0.5003, 0.0142], ["C", 0.9995, 0.8385, 0.0135], ["C", 0.9994, 0.3395, 0.012], ["Si", 0.1663, 0.6677, 0.0536], ["Si", 0.3335, 0.0004, 0.0537], ["Si", 0.1667, 0.1675, 0.0541], ["Si", 0.3336, 0.5002, 0.0542], ["Si", 0.5, 0.8338, 0.0538], ["Si", 0.5007, 0.3339, 0.053], ["Si", 0.6661, 0.6674, 0.0532], ["Si", 0.8325, 0.0003, 0.0533], ["Si", 0.6665, 0.1667, 0.0535], ["Si", 0.8322, 0.4995, 0.054], ["Si", 0.0002, 0.8346, 0.0539], ["Si", 0.9997, 0.3345, 0.0535], ["C", 0.1667, 0.5, 0.0672], ["C", 0.3333, 0.8333, 0.0672], ["C", 0.1667, 1.0, 0.0672], ["C", 0.3333, 0.3333, 0.0672], ["C", 0.5, 0.6667, 0.0672], ["C", 0.5, 0.1667, 0.0672], ["C", 0.6667, 0.5, 0.0672], ["C", 0.8333, 0.8333, 0.0672], ["C", 0.6667, 1.0, 0.0672], ["C", 0.8333, 0.3333, 0.0672], ["C", 0.0, 0.6667, 0.0672], ["C", 0.0, 0.1667, 0.0672], ["Si", 0.1667, 0.5, 0.1076], ["Si", 0.3333, 0.8333, 0.1076], ["Si", 0.1667, 1.0, 0.1076], ["Si", 0.3333, 0.3333, 0.1076], ["Si", 0.5, 0.6667, 0.1076], ["Si", 0.5, 0.1667, 0.1076], ["Si", 0.6667, 0.5, 0.1076], ["Si", 0.8333, 0.8333, 0.1076], ["Si", 0.6667, 1.0, 0.1076], ["Si", 0.8333, 0.3333, 0.1076], ["Si", 0.0, 0.6667, 0.1076], ["Si", 0.0, 0.1667, 0.1076], ["C", 0.1667, 0.6667, 0.1211], ["C", 0.3333, 0.0, 0.1211], ["C", 0.1667, 0.1667, 0.1211], ["C", 0.3333, 0.5, 0.1211], ["C", 0.5, 0.8333, 0.1211], ["C", 0.5, 0.3333, 0.1211], ["C", 0.6667, 0.6667, 0.1211], ["C", 0.8333, 0.0, 0.1211], ["C", 0.6667, 0.1667, 0.1211], ["C", 0.8333, 0.5, 0.1211], ["C", 0.0, 0.8333, 0.1211], ["C", 0.0, 0.3333, 0.1211], ["Si", 0.1667, 0.6667, 0.1615], ["Si", 0.3333, 0.0, 0.1615], ["Si", 0.1667, 0.1667, 0.1615], ["Si", 0.3333, 0.5, 0.1615], ["Si", 0.5, 0.8333, 0.1615], ["Si", 0.5, 0.3333, 0.1615], ["Si", 0.6667, 0.6667, 0.1615], ["Si", 0.8333, 0.0, 0.1615], ["Si", 0.6667, 0.1667, 0.1615], ["Si", 0.8333, 0.5, 0.1615], ["Si", 0.0, 0.8333, 0.1615], ["Si", 0.0, 0.3333, 0.1615], ["C", 1.0, 0.5, 0.1748], ["C", 0.1667, 0.8333, 0.1748], ["C", 0.0, 0.0, 0.1748], ["C", 0.1667, 0.3333, 0.1748], ["C", 0.3333, 0.6667, 0.1748], ["C", 0.3333, 0.1667, 0.1748], ["C", 0.5, 0.5, 0.1748], ["C", 0.6667, 0.8333, 0.1748], ["C", 0.5, 1.0, 0.1748], ["C", 0.6667, 0.3333, 0.1748], ["C", 0.8333, 0.6667, 0.1748], ["C", 0.8333, 0.1667, 0.1748], ["Si", 1.0, 0.5, 0.2153], ["Si", 0.1667, 0.8333, 0.2153], ["Si", 0.0, 0.0, 0.2153], ["Si", 0.1667, 0.3333, 0.2153], ["Si", 0.3333, 0.6667, 0.2153], ["Si", 0.3333, 0.1667, 0.2153], ["Si", 0.5, 0.5, 0.2153], ["Si", 0.6667, 0.8333, 0.2153], ["Si", 0.5, 1.0, 0.2153], ["Si", 0.6667, 0.3333, 0.2153], ["Si", 0.8333, 0.6667, 0.2153], ["Si", 0.8333, 0.1667, 0.2153], ["C", 0.1667, 0.6667, 0.2288], ["C", 0.3333, 0.0, 0.2288], ["C", 0.1667, 0.1667, 0.2288], ["C", 0.3333, 0.5, 0.2288], ["C", 0.5, 0.8333, 0.2288], ["C", 0.5, 0.3333, 0.2288], ["C", 0.6667, 0.6667, 0.2288], ["C", 0.8333, 0.0, 0.2288], ["C", 0.6667, 0.1667, 0.2288], ["C", 0.8333, 0.5, 0.2288], ["C", 0.0, 0.8333, 0.2288], ["C", 0.0, 0.3333, 0.2288], ["H", 0.1667, 0.6667, 0.2516], ["H", 0.3333, 0.0, 0.2516], ["H", 0.1667, 0.1667, 0.2516], ["H", 0.3333, 0.5, 0.2516], ["H", 0.5, 0.8333, 0.2516], ["H", 0.5, 0.3333, 0.2516], ["H", 0.6667, 0.6667, 0.2516], ["H", 0.8333, 0.0, 0.2516], ["H", 0.6667, 0.1667, 0.2516], ["H", 0.8333, 0.5, 0.2516], ["H", 0.0, 0.8333, 0.2516], ["H", 0.0, 0.3333, 0.2516], ["O", 0.1614, 0.344, 0.6191], ["O", 0.0656, 0.3459, 0.6639], ["O", 0.6494, 0.026, 0.7133], ["O", 0.2609, 0.8522, 0.8122], ["O", 0.0641, 0.8537, 0.8586], ["Al", 0.5097, 0.8236, 0.6392], ["O", 0.0233, 0.1363, 0.7596], ["O", 0.4131, 0.0368, 0.6643], ["O", 0.3132, 0.8115, 0.7059], ["O", 0.2239, 0.1763, 0.8674], ["O", 0.446, 0.1814, 0.9186], ["Al", 0.1919, 0.2029, 0.9029], ["O", 0.8623, 0.4451, 0.6668], ["O", 0.7973, 0.0409, 0.8028], ["Al", 0.4622, 0.0346, 0.9075], ["O", 0.5483, 0.8848, 0.7836], ["B", 0.4145, 0.0495, 0.6368], ["Al", 0.7159, 0.5995, 0.7288], ["Al", 0.7599, 0.1994, 0.7296], ["O", 0.8115, 0.8401, 0.781], ["Al", 0.1534, 0.0634, 0.6492], ["O", 0.2161, 0.2415, 0.6589], ["O", 0.3347, 0.1371, 0.8208], ["O", 0.0404, 0.1106, 0.8223], ["O", 0.9605, 0.2629, 0.7238], ["O", 0.6838, 0.3221, 0.9636], ["O", 0.9836, 0.532, 0.9647], ["O", 0.0517, 0.9375, 0.6744], ["Al", 0.6908, 0.4727, 0.8759], ["B", 0.3007, 0.688, 0.9079], ["O", 0.3368, 0.4033, 0.8179], ["O", 0.22, 0.5568, 0.7051], ["B", 0.5746, 0.4227, 0.6332], ["Al", 0.661, 0.8249, 0.7991], ["O", 0.6367, 0.288, 0.8635], ["B", 0.3819, 0.0782, 0.7441], ["Al", 0.9674, 0.6903, 0.8427], ["O", 0.6528, 0.1172, 0.9109], ["O", 0.7903, 0.7889, 0.6726], ["Al", 0.3726, 0.8074, 0.77], ["O", 0.8845, 0.9975, 0.6981], ["O", 0.3275, 0.1044, 0.6226], ["O", 0.6505, 0.7347, 0.7261], ["Al", 0.9631, 0.0169, 0.7875], ["B", 0.1641, 0.7176, 0.8017], ["O", 0.4828, 0.5036, 0.9648], ["O", 0.5728, 0.0963, 0.8203], ["O", 0.3335, 0.1643, 0.7572], ["O", 0.3396, 0.6646, 0.9663], ["B", 0.3034, 0.6908, 0.7159], ["Al", 0.2, 0.9932, 0.8757], ["Al", 0.4798, 0.8264, 0.9502], ["Al", 0.2309, 0.2223, 0.8306], ["Al", 0.9877, 0.5518, 0.9], ["O", 0.1612, 0.0219, 0.912], ["Al", 0.3456, 0.3211, 0.7431], ["O", 0.3801, 0.0204, 0.8727], ["O", 0.8509, 0.1869, 0.9621], ["O", 0.631, 0.3408, 0.6199], ["Al", 0.6905, 0.8856, 0.7009], ["O", 0.3285, 0.4402, 0.7675], ["O", 0.0442, 0.2093, 0.9141], ["Al", 0.1645, 0.001, 0.9492], ["O", 0.8251, 0.6227, 0.7573], ["O", 0.3547, 0.6925, 0.621], ["O", 0.8423, 0.2096, 0.6219], ["Al", 0.9036, 0.7351, 0.786], ["O", 0.0152, 0.0293, 0.9641], ["O", 0.4837, 0.9905, 0.6198], ["O", 0.6411, 0.8376, 0.9631], ["O", 0.3053, 0.1519, 0.9658], ["Al", 0.9306, 0.3695, 0.6433], ["Al", 0.4701, 0.9759, 0.6967], ["Al", 0.7827, 0.6292, 0.6607], ["O", 0.4407, 0.0983, 0.7188], ["O", 0.847, 0.6625, 0.9666], ["Al", 0.3423, 0.4791, 0.9425], ["O", 0.5175, 0.4704, 0.7331], ["B", 0.0469, 0.2124, 0.7366], ["O", 0.8872, 0.5503, 0.8688], ["O", 0.6566, 0.8427, 0.62], ["O", 0.8674, 0.3626, 0.9084], ["Al", 0.2581, 0.9957, 0.7936], ["O", 0.2121, 0.6589, 0.7823], ["O", 0.7567, 0.3392, 0.7117], ["O", 0.8021, 0.5747, 0.6977], ["O", 0.721, 0.8353, 0.8372], ["O", 0.6027, 0.4319, 0.9085], ["O", 0.8209, 0.6887, 0.8235], ["B", 0.9163, 0.9116, 0.6818], ["O", 0.1745, 0.6459, 0.8944], ["B", 0.475, 0.3194, 0.9166], ["O", 0.5182, 0.6274, 0.7899], ["Al", 0.0117, 0.1878, 0.9494], ["O", 0.3504, 0.5988, 0.9159], ["Al", 0.7539, 0.2544, 0.9384], ["O", 0.0308, 0.0142, 0.6208], ["O", 0.3929, 0.7066, 0.7402], ["Al", 0.4823, 0.1402, 0.8433], ["B", 0.9289, 0.617, 0.9519], ["O", 0.8373, 0.156, 0.8614], ["O", 0.5447, 0.8576, 0.6747], ["O", 0.1838, 0.2807, 0.7218], ["O", 0.3509, 0.9626, 0.7631], ["Al", 0.659, 0.0793, 0.7917], ["Al", 0.4923, 0.6161, 0.7486], ["O", 0.0703, 0.9231, 0.7862], ["B", 0.7289, 0.708, 0.8419], ["O", 0.6568, 0.6054, 0.8612], ["Al", 0.1129, 0.3775, 0.7011], ["O", 0.8349, 0.6619, 0.6233], ["O", 0.0178, 0.6572, 0.8085], ["B", 0.8058, 0.4451, 0.693], ["O", 0.6115, 0.4742, 0.6591], ["O", 0.3509, 0.3417, 0.9191], ["O", 0.016, 0.5095, 0.619], ["O", 0.1707, 0.3463, 0.9645], ["O", 0.9479, 0.6463, 0.9243], ["O", 0.1581, 0.8506, 0.9649], ["Al", 0.7577, 0.2305, 0.881], ["O", 0.4844, 0.4591, 0.6181], ["Al", 0.8598, 0.0505, 0.8378], ["B", 0.153, 0.3092, 0.6471], ["B", 0.3901, 0.4865, 0.7945], ["O", 0.3997, 0.8409, 0.9161], ["O", 0.7172, 0.1955, 0.7643], ["O", 0.4947, 0.9876, 0.9645]]}, "structure_after_r2scan": {"lattice_angstrom": [[9.228, 5.328, 0.0], [-9.228, 5.328, 0.0], [0.0, 0.0, 46.785]], "sites_fractional": [["Si", 0.0013, 0.4985, 0.5852], ["Si", 0.1639, 0.8284, 0.5784], ["Si", 0.0037, 0.0028, 0.5875], ["Si", 0.1667, 0.3341, 0.5851], ["Si", 0.3388, 0.6688, 0.5869], ["Si", 0.3331, 0.1574, 0.5863], ["Si", 0.4965, 0.4928, 0.5847], ["Si", 0.6691, 0.8335, 0.5863], ["Si", 0.5016, 0.996, 0.584], ["Si", 0.6613, 0.3324, 0.5855], ["Si", 0.8312, 0.6593, 0.5889], ["Si", 0.8357, 0.1738, 0.5881], ["C", 0.1695, 0.6654, 0.5721], ["C", 0.3334, 0.9956, 0.5716], ["C", 0.1708, 0.1664, 0.5733], ["C", 0.3335, 0.5005, 0.5726], ["C", 0.5023, 0.8327, 0.5715], ["C", 0.4947, 0.3254, 0.5712], ["C", 0.667, 0.6637, 0.5735], ["C", 0.8369, 0.0034, 0.5742], ["C", 0.6656, 0.1663, 0.5732], ["C", 0.8323, 0.4969, 0.5727], ["C", 0.9971, 0.8308, 0.5736], ["C", 0.001, 0.3324, 0.5715], ["Si", 0.1674, 0.6659, 0.5312], ["Si", 0.3339, 0.0001, 0.5308], ["Si", 0.168, 0.1673, 0.5324], ["Si", 0.3337, 0.5006, 0.5322], ["Si", 0.5008, 0.833, 0.5318], ["Si", 0.4983, 0.3315, 0.5316], ["Si", 0.6669, 0.6659, 0.5328], ["Si", 0.8344, 0.0016, 0.5331], ["Si", 0.6674, 0.1668, 0.5324], ["Si", 0.8322, 0.4989, 0.5325], ["Si", 0.9982, 0.8323, 0.5319], ["Si", 0.9993, 0.3324, 0.5319], ["C", 0.1667, 0.5, 0.5186], ["C", 0.3333, 0.8333, 0.5186], ["C", 0.1667, 1.0, 0.5186], ["C", 0.3333, 0.3333, 0.5186], ["C", 0.5, 0.6667, 0.5186], ["C", 0.5, 0.1667, 0.5186], ["C", 0.6667, 0.5, 0.5186], ["C", 0.8333, 0.8333, 0.5186], ["C", 0.6667, 1.0, 0.5186], ["C", 0.8333, 0.3333, 0.5186], ["C", 0.0, 0.6667, 0.5186], ["C", 0.0, 0.1667, 0.5186], ["Si", 0.1667, 0.5, 0.4781], ["Si", 0.3333, 0.8333, 0.4781], ["Si", 0.1667, 1.0, 0.4781], ["Si", 0.3333, 0.3333, 0.4781], ["Si", 0.5, 0.6667, 0.4781], ["Si", 0.5, 0.1667, 0.4781], ["Si", 0.6667, 0.5, 0.4781], ["Si", 0.8333, 0.8333, 0.4781], ["Si", 0.6667, 1.0, 0.4781], ["Si", 0.8333, 0.3333, 0.4781], ["Si", 0.0, 0.6667, 0.4781], ["Si", 0.0, 0.1667, 0.4781], ["C", 0.1667, 0.6667, 0.4646], ["C", 0.3333, 0.0, 0.4646], ["C", 0.1667, 0.1667, 0.4646], ["C", 0.3333, 0.5, 0.4646], ["C", 0.5, 0.8333, 0.4646], ["C", 0.5, 0.3333, 0.4646], ["C", 0.6667, 0.6667, 0.4646], ["C", 0.8333, 0.0, 0.4646], ["C", 0.6667, 0.1667, 0.4646], ["C", 0.8333, 0.5, 0.4646], ["C", 0.0, 0.8333, 0.4646], ["C", 0.0, 0.3333, 0.4646], ["Si", 0.1667, 0.6667, 0.4243], ["Si", 0.3333, 0.0, 0.4243], ["Si", 0.1667, 0.1667, 0.4243], ["Si", 0.3333, 0.5, 0.4243], ["Si", 0.5, 0.8333, 0.4243], ["Si", 0.5, 0.3333, 0.4243], ["Si", 0.6667, 0.6667, 0.4243], ["Si", 0.8333, 0.0, 0.4243], ["Si", 0.6667, 0.1667, 0.4243], ["Si", 0.8333, 0.5, 0.4243], ["Si", 0.0, 0.8333, 0.4243], ["Si", 0.0, 0.3333, 0.4243], ["C", 1.0, 0.5, 0.411], ["C", 0.1667, 0.8333, 0.411], ["C", 0.0, 0.0, 0.411], ["C", 0.1667, 0.3333, 0.411], ["C", 0.3333, 0.6667, 0.411], ["C", 0.3333, 0.1667, 0.411], ["C", 0.5, 0.5, 0.411], ["C", 0.6667, 0.8333, 0.411], ["C", 0.5, 1.0, 0.411], ["C", 0.6667, 0.3333, 0.411], ["C", 0.8333, 0.6667, 0.411], ["C", 0.8333, 0.1667, 0.411], ["Si", 1.0, 0.5, 0.3705], ["Si", 0.1667, 0.8333, 0.3705], ["Si", 0.0, 0.0, 0.3705], ["Si", 0.1667, 0.3333, 0.3705], ["Si", 0.3333, 0.6667, 0.3705], ["Si", 0.3333, 0.1667, 0.3705], ["Si", 0.5, 0.5, 0.3705], ["Si", 0.6667, 0.8333, 0.3705], ["Si", 0.5, 1.0, 0.3705], ["Si", 0.6667, 0.3333, 0.3705], ["Si", 0.8333, 0.6667, 0.3705], ["Si", 0.8333, 0.1667, 0.3705], ["C", 0.1667, 0.6667, 0.357], ["C", 0.3333, 0.0, 0.357], ["C", 0.1667, 0.1667, 0.357], ["C", 0.3333, 0.5, 0.357], ["C", 0.5, 0.8333, 0.357], ["C", 0.5, 0.3333, 0.357], ["C", 0.6667, 0.6667, 0.357], ["C", 0.8333, 0.0, 0.357], ["C", 0.6667, 0.1667, 0.357], ["C", 0.8333, 0.5, 0.357], ["C", 0.0, 0.8333, 0.357], ["C", 0.0, 0.3333, 0.357], ["H", 0.1667, 0.6667, 0.3341], ["H", 0.3333, 0.0, 0.3341], ["H", 0.1667, 0.1667, 0.3341], ["H", 0.3333, 0.5, 0.3341], ["H", 0.5, 0.8333, 0.3341], ["H", 0.5, 0.3333, 0.3341], ["H", 0.6667, 0.6667, 0.3341], ["H", 0.8333, 0.0, 0.3341], ["H", 0.6667, 0.1667, 0.3341], ["H", 0.8333, 0.5, 0.3341], ["H", 0.0, 0.8333, 0.3341], ["H", 0.0, 0.3333, 0.3341], ["Si", 0.9965, 0.5072, 0.9999], ["Si", 0.1668, 0.8366, 0.0], ["Si", 0.0006, 0.0034, 0.0009], ["Si", 0.1704, 0.3391, 0.0011], ["Si", 0.3321, 0.6668, 0.0016], ["Si", 0.3308, 0.1661, 0.0001], ["Si", 0.4989, 0.5007, 0.9992], ["Si", 0.6621, 0.8328, 0.9984], ["Si", 0.4976, 0.9988, 0.9998], ["Si", 0.6681, 0.3314, 0.9984], ["Si", 0.8326, 0.6659, 0.0012], ["Si", 0.8328, 0.1695, 0.9998], ["C", 0.1653, 0.6689, 0.0134], ["C", 0.3337, 0.0013, 0.0138], ["C", 0.1657, 0.1701, 0.0142], ["C", 0.3337, 0.5012, 0.0143], ["C", 0.499, 0.834, 0.0142], ["C", 0.501, 0.3335, 0.0119], ["C", 0.6661, 0.6683, 0.0124], ["C", 0.832, 0.0015, 0.012], ["C", 0.6663, 0.1655, 0.0128], ["C", 0.8295, 0.4984, 0.0144], ["C", 0.9994, 0.8363, 0.0136], ["C", 0.9999, 0.3378, 0.0121], ["Si", 0.1663, 0.6673, 0.0537], ["Si", 0.3336, 0.9999, 0.0537], ["Si", 0.1667, 0.1673, 0.0541], ["Si", 0.3334, 0.4999, 0.0541], ["Si", 0.4999, 0.8335, 0.0539], ["Si", 0.5007, 0.3333, 0.053], ["Si", 0.6662, 0.6668, 0.0532], ["Si", 0.8326, 0.9999, 0.0533], ["Si", 0.6665, 0.1662, 0.0535], ["Si", 0.8321, 0.4991, 0.054], ["Si", 0.0001, 0.8342, 0.0539], ["Si", 0.9998, 0.3343, 0.0534], ["C", 0.1667, 0.5, 0.0672], ["C", 0.3333, 0.8333, 0.0672], ["C", 0.1667, 1.0, 0.0672], ["C", 0.3333, 0.3333, 0.0672], ["C", 0.5, 0.6667, 0.0672], ["C", 0.5, 0.1667, 0.0672], ["C", 0.6667, 0.5, 0.0672], ["C", 0.8333, 0.8333, 0.0672], ["C", 0.6667, 1.0, 0.0672], ["C", 0.8333, 0.3333, 0.0672], ["C", 0.0, 0.6667, 0.0672], ["C", 0.0, 0.1667, 0.0672], ["Si", 0.1667, 0.5, 0.1076], ["Si", 0.3333, 0.8333, 0.1076], ["Si", 0.1667, 1.0, 0.1076], ["Si", 0.3333, 0.3333, 0.1076], ["Si", 0.5, 0.6667, 0.1076], ["Si", 0.5, 0.1667, 0.1076], ["Si", 0.6667, 0.5, 0.1076], ["Si", 0.8333, 0.8333, 0.1076], ["Si", 0.6667, 1.0, 0.1076], ["Si", 0.8333, 0.3333, 0.1076], ["Si", 0.0, 0.6667, 0.1076], ["Si", 0.0, 0.1667, 0.1076], ["C", 0.1667, 0.6667, 0.1211], ["C", 0.3333, 0.0, 0.1211], ["C", 0.1667, 0.1667, 0.1211], ["C", 0.3333, 0.5, 0.1211], ["C", 0.5, 0.8333, 0.1211], ["C", 0.5, 0.3333, 0.1211], ["C", 0.6667, 0.6667, 0.1211], ["C", 0.8333, 0.0, 0.1211], ["C", 0.6667, 0.1667, 0.1211], ["C", 0.8333, 0.5, 0.1211], ["C", 0.0, 0.8333, 0.1211], ["C", 0.0, 0.3333, 0.1211], ["Si", 0.1667, 0.6667, 0.1615], ["Si", 0.3333, 0.0, 0.1615], ["Si", 0.1667, 0.1667, 0.1615], ["Si", 0.3333, 0.5, 0.1615], ["Si", 0.5, 0.8333, 0.1615], ["Si", 0.5, 0.3333, 0.1615], ["Si", 0.6667, 0.6667, 0.1615], ["Si", 0.8333, 0.0, 0.1615], ["Si", 0.6667, 0.1667, 0.1615], ["Si", 0.8333, 0.5, 0.1615], ["Si", 0.0, 0.8333, 0.1615], ["Si", 0.0, 0.3333, 0.1615], ["C", 1.0, 0.5, 0.1748], ["C", 0.1667, 0.8333, 0.1748], ["C", 0.0, 0.0, 0.1748], ["C", 0.1667, 0.3333, 0.1748], ["C", 0.3333, 0.6667, 0.1748], ["C", 0.3333, 0.1667, 0.1748], ["C", 0.5, 0.5, 0.1748], ["C", 0.6667, 0.8333, 0.1748], ["C", 0.5, 1.0, 0.1748], ["C", 0.6667, 0.3333, 0.1748], ["C", 0.8333, 0.6667, 0.1748], ["C", 0.8333, 0.1667, 0.1748], ["Si", 1.0, 0.5, 0.2153], ["Si", 0.1667, 0.8333, 0.2153], ["Si", 0.0, 0.0, 0.2153], ["Si", 0.1667, 0.3333, 0.2153], ["Si", 0.3333, 0.6667, 0.2153], ["Si", 0.3333, 0.1667, 0.2153], ["Si", 0.5, 0.5, 0.2153], ["Si", 0.6667, 0.8333, 0.2153], ["Si", 0.5, 1.0, 0.2153], ["Si", 0.6667, 0.3333, 0.2153], ["Si", 0.8333, 0.6667, 0.2153], ["Si", 0.8333, 0.1667, 0.2153], ["C", 0.1667, 0.6667, 0.2288], ["C", 0.3333, 0.0, 0.2288], ["C", 0.1667, 0.1667, 0.2288], ["C", 0.3333, 0.5, 0.2288], ["C", 0.5, 0.8333, 0.2288], ["C", 0.5, 0.3333, 0.2288], ["C", 0.6667, 0.6667, 0.2288], ["C", 0.8333, 0.0, 0.2288], ["C", 0.6667, 0.1667, 0.2288], ["C", 0.8333, 0.5, 0.2288], ["C", 0.0, 0.8333, 0.2288], ["C", 0.0, 0.3333, 0.2288], ["H", 0.1667, 0.6667, 0.2516], ["H", 0.3333, 0.0, 0.2516], ["H", 0.1667, 0.1667, 0.2516], ["H", 0.3333, 0.5, 0.2516], ["H", 0.5, 0.8333, 0.2516], ["H", 0.5, 0.3333, 0.2516], ["H", 0.6667, 0.6667, 0.2516], ["H", 0.8333, 0.0, 0.2516], ["H", 0.6667, 0.1667, 0.2516], ["H", 0.8333, 0.5, 0.2516], ["H", 0.0, 0.8333, 0.2516], ["H", 0.0, 0.3333, 0.2516], ["O", 0.1617, 0.3406, 0.6195], ["O", 0.0595, 0.3415, 0.6642], ["O", 0.6519, 0.0028, 0.7146], ["O", 0.2734, 0.8337, 0.8099], ["O", 0.073, 0.8368, 0.8594], ["Al", 0.5107, 0.816, 0.6393], ["O", 0.0391, 0.1234, 0.7611], ["O", 0.4175, 0.0241, 0.6651], ["O", 0.3184, 0.791, 0.7056], ["O", 0.2289, 0.1625, 0.8676], ["O", 0.4445, 0.1646, 0.9197], ["Al", 0.1929, 0.1909, 0.9026], ["O", 0.864, 0.4606, 0.664], ["O", 0.8014, 0.0276, 0.8031], ["Al", 0.4648, 0.0214, 0.908], ["O", 0.5521, 0.8701, 0.7845], ["B", 0.4151, 0.0413, 0.6377], ["Al", 0.7173, 0.5828, 0.7307], ["Al", 0.7717, 0.1778, 0.7286], ["O", 0.816, 0.8256, 0.7819], ["Al", 0.1574, 0.0633, 0.6487], ["O", 0.2079, 0.2381, 0.6606], ["O", 0.3351, 0.1171, 0.8211], ["O", 0.0418, 0.0921, 0.8234], ["O", 0.9713, 0.2403, 0.7243], ["O", 0.6848, 0.3173, 0.964], ["O", 0.9832, 0.5281, 0.9652], ["O", 0.0684, 0.9362, 0.6744], ["Al", 0.6927, 0.4558, 0.876], ["B", 0.3014, 0.6757, 0.9089], ["O", 0.3412, 0.3868, 0.8191], ["O", 0.2288, 0.5351, 0.7063], ["B", 0.5732, 0.4179, 0.6335], ["Al", 0.6641, 0.8095, 0.7994], ["O", 0.6397, 0.2713, 0.8638], ["B", 0.3875, 0.0585, 0.7442], ["Al", 0.9727, 0.6744, 0.8435], ["O", 0.6547, 0.1059, 0.9119], ["O", 0.8131, 0.7602, 0.674], ["Al", 0.3723, 0.7877, 0.7726], ["O", 0.883, 0.9757, 0.6962], ["O", 0.3269, 0.0987, 0.6242], ["O", 0.6522, 0.7169, 0.7268], ["Al", 0.9682, 0.0009, 0.7883], ["B", 0.1688, 0.6947, 0.8022], ["O", 0.4824, 0.4979, 0.9651], ["O", 0.5762, 0.0879, 0.8185], ["O", 0.3422, 0.1457, 0.7584], ["O", 0.34, 0.6661, 0.9669], ["B", 0.3087, 0.6716, 0.7165], ["Al", 0.2045, 0.9804, 0.8762], ["Al", 0.4831, 0.8231, 0.9512], ["Al", 0.2335, 0.2045, 0.8308], ["Al", 0.9876, 0.54, 0.901], ["O", 0.1606, 0.0104, 0.9122], ["Al", 0.3532, 0.3029, 0.7443], ["O", 0.3854, 0.0085, 0.873], ["O", 0.8526, 0.1825, 0.9626], ["O", 0.629, 0.3357, 0.6199], ["Al", 0.6921, 0.8662, 0.7013], ["O", 0.3321, 0.42, 0.7687], ["O", 0.049, 0.2029, 0.9141], ["Al", 0.1652, 0.9954, 0.9495], ["O", 0.8269, 0.6051, 0.7591], ["O", 0.3552, 0.688, 0.6212], ["O", 0.8403, 0.2101, 0.6219], ["Al", 0.9083, 0.7209, 0.787], ["O", 0.0156, 0.0252, 0.9644], ["O", 0.4837, 0.9853, 0.62], ["O", 0.6439, 0.8353, 0.9639], ["O", 0.3036, 0.1469, 0.9662], ["Al", 0.9312, 0.3703, 0.6428], ["Al", 0.4748, 0.9575, 0.6972], ["Al", 0.7937, 0.5991, 0.6606], ["O", 0.4504, 0.0836, 0.7192], ["O", 0.8469, 0.6587, 0.9668], ["Al", 0.3426, 0.4631, 0.9422], ["O", 0.5229, 0.4534, 0.7352], ["B", 0.0602, 0.1958, 0.7376], ["O", 0.8886, 0.5343, 0.8693], ["O", 0.6591, 0.8412, 0.6202], ["O", 0.8687, 0.3503, 0.9092], ["Al", 0.264, 0.9798, 0.7929], ["O", 0.2159, 0.6283, 0.7843], ["O", 0.7826, 0.3052, 0.7044], ["O", 0.79, 0.5381, 0.7013], ["O", 0.7235, 0.8192, 0.8376], ["O", 0.6047, 0.4139, 0.9086], ["O", 0.8283, 0.6761, 0.8244], ["B", 0.9267, 0.8933, 0.6813], ["O", 0.1742, 0.6364, 0.896], ["B", 0.4758, 0.3029, 0.9167], ["O", 0.52, 0.6109, 0.7908], ["Al", 0.0122, 0.1826, 0.9493], ["O", 0.3476, 0.5835, 0.9165], ["Al", 0.7518, 0.2451, 0.9392], ["O", 0.0312, 0.0147, 0.6212], ["O", 0.3938, 0.6896, 0.7417], ["Al", 0.4869, 0.1254, 0.843], ["B", 0.9256, 0.6096, 0.9521], ["O", 0.8341, 0.1339, 0.8624], ["O", 0.5498, 0.8419, 0.6748], ["O", 0.1955, 0.2633, 0.7225], ["O", 0.3508, 0.9396, 0.7622], ["Al", 0.6654, 0.0669, 0.7908], ["Al", 0.4924, 0.5983, 0.7494], ["O", 0.0747, 0.9057, 0.7874], ["B", 0.7323, 0.6922, 0.8423], ["O", 0.6584, 0.5883, 0.8613], ["Al", 0.1208, 0.3562, 0.7009], ["O", 0.8331, 0.6492, 0.6228], ["O", 0.0255, 0.6416, 0.8098], ["B", 0.809, 0.4268, 0.6922], ["O", 0.6096, 0.4631, 0.6598], ["O", 0.3534, 0.328, 0.919], ["O", 0.0214, 0.5098, 0.6189], ["O", 0.1713, 0.3409, 0.9645], ["O", 0.9411, 0.6333, 0.9242], ["O", 0.1582, 0.8457, 0.9653], ["Al", 0.7615, 0.216, 0.8819], ["O", 0.4853, 0.4584, 0.6188], ["Al", 0.8607, 0.034, 0.8381], ["B", 0.1469, 0.3049, 0.6473], ["B", 0.3938, 0.4693, 0.7954], ["O", 0.4032, 0.8292, 0.9166], ["O", 0.7274, 0.1817, 0.7629], ["O", 0.4967, 0.9848, 0.9649]]}, "definitions": "The barrier for holes is the channel's valence edge less the insulator's, and that for electrons is the insulator's conduction edge less the channel's. By our own rule, the glass's valence edge passes over one filled level for every 20 anions, which in oxides usually puts it 0.2 to 0.7 eV under the highest, and with nitrogen can put it further. Its conduction edge passes over up to as many empty levels that are spread over fewer than ten atoms.", "run_times": ["r²SCAN and HSE06 on the channel's crystal (8 atoms): 8 s on 16 vCPUs (Intel Xeon).", "melt, quench and vibrations of the glass with PET-MAD, 6 runs (125 atoms): 1,975 to 2,068 s each on 4 vCPUs (AMD EPYC).", "r²SCAN relaxation of the glass in the DFT code, 6 runs (125 atoms): 173 to 475 s each on 16 vCPUs (AMD EPYC, Intel Xeon).", "levels of the glass in the DFT code, once with HSE06 and twice with dielectric-dependent PBE0, 6 runs (125 atoms): 209 to 806 s each on 16 vCPUs (AMD EPYC).", "melt and quench of the insulator on the channel with PET-MAD, 10 runs (295 atoms): 1,276 to 2,030 s each on 16 vCPUs (AMD EPYC).", "r²SCAN relaxation of the stack in the DFT code, 10 runs (391 atoms): 127 to 866 s each on 16 vCPUs (AMD EPYC, Intel Xeon)."]}